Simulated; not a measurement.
{"formula": "Ac4MgCr3O12", "space_group": "P-1", "property": "electric field gradients and quadrupole couplings", "method": {"name": "r²SCAN+U (U = 1 eV on Cr)", "program": "dft", "known_error": "In our tests on 74 crystals, none a known magnet or with a U, 83 quadrupole couplings lay typically 10% from the measured ones, but small ones can be far off, and in four salts with nearly degenerate d orbitals Fe's Mössbauer splittings were mostly 1.6 to 3 times too large."}, "notes": ["The gradients are for atoms at rest. Vzz is the tensor's principal value of largest size. A coupling is the size of eQVzz/h, for the isotope's tabulated quadrupole moment Q (Stone, IAEA, INDC(NDS)-0833, 2021). A site's number counts its element's sites in the structure's order.", "We haven't compared a gradient at Ac1 and Ac2 with measurement, so the known error doesn't cover it.", "The gradients are those of the magnetic state, whose order, uneven filling of the orbitals or slight distortion can give a site a gradient or an asymmetry that the structure's symmetry forbids. Where it makes a site's atoms differ, the largest is given. An NQR line leaves out the hyperfine field of that order, which would split it.", "The values leave out spin–orbit coupling.", "The remaining notes are on the crystal's structure and ground state.", "In our tests on oxides, the gap in r²SCAN with a U missed measured ones by 0.5 eV on average, and was about as often too wide as too narrow.", "r²SCAN+U can choose the wrong magnetic order, or give one to a crystal that really has none."], "caution": "Some of these results are doubtful; see the notes after them.", "structure": {"cell": {"a": 5.556, "b": 5.562, "c": 7.96, "alpha": 90.17, "beta": 90.25, "gamma": 89.89}, "sites": [["Mg", "1a", 0, 0, 0], ["Cr", "1b", 0, 0, 0.5], ["Cr", "1e", 0.5, 0.5, 0], ["Cr", "1h", 0.5, 0.5, 0.5], ["Ac", "2i", 0.0011, 0.4984, 0.2516], ["Ac", "2i", 0.4975, 0.0001, 0.749], ["O", "2i", 0.0132, 0.9788, 0.7468], ["O", "2i", 0.2257, 0.2763, 0.5045], ["O", "2i", 0.2803, 0.2418, 0.9956], ["O", "2i", 0.242, 0.7197, 0.016], ["O", "2i", 0.2759, 0.7739, 0.4837], ["O", "2i", 0.513, 0.4781, 0.2489]], "relaxed_in": "r²SCAN+U (U = 1 eV on Cr)", "starting_structure": "a guess, made by putting other elements into another crystal's structure, and relaxing or resizing it with learned potentials"}, "values": {"sites": {"Mg": {"Vzz_1e21_V_per_m2": -1.03, "asymmetry": 0.05, "Vzz_axis": "towards a neighbouring O", "isotope": "25Mg", "quadrupole_coupling_size_MHz": 4.96, "highest_NQR_line_MHz": 1.49}, "Cr1": {"Vzz_1e21_V_per_m2": -3.0, "asymmetry": 0.03, "isotope": "53Cr", "quadrupole_coupling_size_MHz": 10.9, "highest_NQR_line_MHz": 5.44}, "Cr2": {"Vzz_1e21_V_per_m2": -5.17, "asymmetry": 0.03, "isotope": "53Cr", "quadrupole_coupling_size_MHz": 18.8, "highest_NQR_line_MHz": 9.38}, "Cr3": {"Vzz_1e21_V_per_m2": 2.22, "asymmetry": 0.04, "isotope": "53Cr", "quadrupole_coupling_size_MHz": 8.06, "highest_NQR_line_MHz": 4.03}, "Ac1": {"Vzz_1e21_V_per_m2": 3.83, "asymmetry": 0.86}, "Ac2": {"Vzz_1e21_V_per_m2": -6.65, "asymmetry": 0.6}, "O1": {"Vzz_1e21_V_per_m2": 2.05, "asymmetry": 0.09, "isotope": "17O", "quadrupole_coupling_size_MHz": 1.27, "highest_NQR_line_MHz": 0.38}, "O2": {"Vzz_1e21_V_per_m2": 4.82, "asymmetry": 0.03, "isotope": "17O", "quadrupole_coupling_size_MHz": 2.99, "highest_NQR_line_MHz": 0.896}, "O3": {"Vzz_1e21_V_per_m2": -2.83, "asymmetry": 0.87, "isotope": "17O", "quadrupole_coupling_size_MHz": 1.75, "highest_NQR_line_MHz": 0.472}, "O4": {"Vzz_1e21_V_per_m2": -2.93, "asymmetry": 0.82, "isotope": "17O", "quadrupole_coupling_size_MHz": 1.82, "highest_NQR_line_MHz": 0.494}, "O5": {"Vzz_1e21_V_per_m2": 4.84, "asymmetry": 0.14, "isotope": "17O", "quadrupole_coupling_size_MHz": 3.0, "highest_NQR_line_MHz": 0.895}, "O6": {"Vzz_1e21_V_per_m2": 6.17, "asymmetry": 0.02, "isotope": "17O", "quadrupole_coupling_size_MHz": 3.82, "highest_NQR_line_MHz": 1.15}}}, "ground_state": {"method": "r²SCAN+U", "program": "dft", "energy_above_hull_meV_per_atom": 3, "magnetic_order": "ferrimagnetic"}, "notes_on_the_results": {"notes": ["Where the asymmetry is near 1, Vzz's sign and axis say little.", "The remaining notes are on the crystal's structure and ground state.", "The electrons with a U may settle in several states, and this is the lowest that a search found in this cell."]}, "run_times": {"this_property": ["r²SCAN+U single point with electric field gradients (20 atoms, 168 k-points, spin-polarised): 52 s on 16 vCPUs (AMD EPYC)."]}}